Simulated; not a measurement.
{"formula": "LuFe5P3", "space_group": "Pnma", "property": "altermagnetism and spin splitting", "method": {"name": "r²SCAN", "program": "The DFT code and BoltzTraP2 26.3.1", "known_error": "Its classing of a given order agreed with a second analysis for all 137 antiferromagnets in our tests, and r²SCAN overstated the largest splitting by 40% in the one metal that we set against photoemission (Yang et al., arXiv:2405.12575)."}, "notes": ["The remaining notes are on the crystal's structure and ground state.", "r²SCAN puts the magnetic metals Cr, Fe and Co too low in energy beside many of their compounds, so one that has been made can seem unstable, most of all where that element is among its competing phases.", "r²SCAN can give a metal moments that are too large, or that the real one lacks, and can choose the wrong order."], "values": {"is_altermagnet": true, "largest_spin_moment_within_a_sphere_μB": 2.88, "wave_type": "d", "mean_splitting_in_the_top_1_eV_of_filled_states_eV": 0.023, "mean_splitting_in_the_bottom_1_eV_of_empty_states_eV": 0.015, "largest_splitting_in_those_filled_states_eV": 0.146, "largest_spin_polarisation_of_a_current_percent": 9, "is_clearly_below_other_sorts_of_order": null, "best_other_order_less_best_altermagnet_meV_per_magnetic_atom": 11}, "structure": {"cell": {"a": 12.224, "b": 3.58, "c": 10.672}, "sites": [["Lu", "4c", 0.208, 0.25, 0.0863], ["Fe", "4c", 0.1834, 0.25, 0.7885], ["Fe", "4c", 0.1904, 0.25, 0.3796], ["Fe", "4c", 0.4348, 0.25, 0.9627], ["Fe", "4c", 0.4763, 0.25, 0.2206], ["Fe", "4c", 0.4956, 0.25, 0.589], ["P", "4c", 0.1174, 0.25, 0.5876], ["P", "4c", 0.3778, 0.25, 0.76], ["P", "4c", 0.3789, 0.25, 0.4133]], "relaxed_in": "r²SCAN", "starting_structure": "a calculated one from the Materials Project"}, "ground_state": {"method": "r²SCAN", "program": "dft", "energy_above_hull_meV_per_atom": 11, "magnetic_order": "antiferromagnetic"}, "notes_on_the_results": {"notes": ["In the calculated order, spins are parallel out to 2.75 Å, and opposed in all of the Fe3–Fe4 pairs at 2.80 Å and in all of the Fe2–Fe4 pairs at 2.83 Å. An element's sites are numbered as they come in the structure. The real crystal's pattern can be another.", "It is an altermagnet, of d-wave type. No translation or inversion takes one spin's atoms to the other's, but a twofold screw rotation does. So the two spins' bands are split, with a sign that changes across two surfaces through Γ. Of the orders that were searched, the best that isn't an altermagnet lies 11 meV per Fe higher. An order that alternates from cell to cell is no altermagnet. For each of the 7 distinct ways to double the cell, the one that is most like this order was also run, with no atom moved from this order's own relaxed structure. The lowest of those, which alternates across the (100) planes, lies 26 meV per Fe higher. The energy that is given for the best other order counts the lowest of the doubled cells too.", "The splittings leave out spin–orbit coupling, and are between each band and the same band of the other spin at its k-point. A mean splitting is over a mesh of 251 k-points that is skewed to keep off the planes where symmetry allows no splitting. The largest splitting found in the top 1 eV of the filled states is 0.15 eV, between −0.53 and −0.38 eV from the Fermi level, at a point near k = (0.33, 0.13, 0.2). Bands are paired in order of energy, which understates a splitting where they cross. By BoltzTraP2, at 300 K and with one relaxation time for both spins, a current is polarised by up to 9%, one way roughly along [1 0 1] and the other way roughly along [1 0 −1]. Here k is in the reciprocal axes of the conventional cell."]}, "run_times": {"this_property": ["r²SCAN single point with band energies (36 atoms, 180 k-points, bands at 125 k-points, spin-polarised): 4.4 min on 16 vCPUs (Intel Xeon).", "BoltzTraP2, band interpolation and Boltzmann transport for one spin (36 atoms, 18 bands, 128 irreducible k-points): 2 s on 16 vCPUs (Intel Xeon).", "r²SCAN single point, 8 runs (spin-polarised): from 84 s to 4.0 min (both of those: 72 atoms, 48 k-points) on 16 vCPUs, summing to 20 min.", "Together these used 6.5 vCPU-hours."]}}